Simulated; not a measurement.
{"formula": "Rb2SrCr3H12", "space_group": "R-3m", "property": "band gap", "method": {"name": "HSE06, without phonons or spin–orbit coupling", "program": "dft", "known_error": "In our tests HSE06 closed several narrow gaps, of up to 0.3 eV, and an optical one of 0.75 eV. A zero can also be false where the real crystal has a lower symmetry."}, "notes": ["The run keeps the crystal's symmetry, so it could miss a gap that needs orbitals or charges to order.", "The remaining notes are on the crystal's structure and ground state.", "r²SCAN can give a metal moments that are too large, or that the real one lacks, and can choose the wrong order.", "r²SCAN puts the magnetic metals Cr, Fe and Co too low in energy beside many of their compounds, so this crystal's energy above the hull may be too high."], "caution": "The crystal's structure or ground state is in some doubt; see the notes after the results.", "values": {"band_gap_eV": 0.0}, "structure": {"cell": {"a": 6.827, "c": 16.984}, "sites": [["Rb", "6c", 0, 0, 0.3898], ["Sr", "3a", 0, 0, 0], ["Cr", "9d", 0.5, 0, 0.5], ["H", "18h", 0.1266, 0.8734, 0.1518], ["H", "18h", 0.1523, 0.8477, 0.7323]], "relaxed_in": "r²SCAN", "starting_structure": "a calculated one from the Alexandria database"}, "ground_state": {"method": "r²SCAN", "program": "dft", "energy_above_hull_meV_per_atom": 24, "band_gap_eV": 0.0, "magnetic_order": "antiferromagnetic", "kind_of_order_is_decided_in_this_method": false}, "notes_on_the_results": {"notes": ["The bands touch, cross or nearly do, so any gap is under 0.05 eV.", "The band edges aren't followed once the gap has closed, so how far the bands overlap or have crossed is unknown.", "The remaining notes are on the crystal's structure and ground state.", "The magnetic order is undecided, since the lowest states are too close to rank with confidence."]}, "run_times": {"this_property": ["HSE06 single point with band energies, 3 runs (36 atoms, 32 k-points, spin-polarised): from 3.0 min (bands at 14 k-points) to 3.0 min (bands at 15 k-points) on 16 vCPUs (Intel Xeon), summing to 9.1 min.", "PBEsol+U single point, 2 runs (36 atoms, 16 k-points, spin-polarised): 14 to 16 s each on 4 vCPUs (Intel Xeon).", "PBEsol+U search for the lowest filling of the orbitals (36 atoms, 16 k-points, spin-polarised, light settings): 18 s on 4 vCPUs (Intel Xeon).", "HSE06 single point (36 atoms, 32 k-points, spin-polarised): 66 s on 16 vCPUs (Intel Xeon).", "Together these used 2.8 vCPU-hours."]}}